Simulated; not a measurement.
{"molecule": "AgCl(C2H4)", "what": "The cross section and rate for the ionisation of chloro(ethylene)silver by electrons, with its polarisability, in the gas", "formula": "C2H4AgCl", "ligands": {"C2H4": "ethylene"}, "about": "Each species is calculated as one molecule in vacuum, in its lowest form found. Molecules are chosen to fill series, and some have never been made.", "series": ["The ions of MCl(C2H4), in the gas", "The ions of AgClL (L neutral), in the gas"], "method": {"structure": "The lowest form found of the neutral, a singlet, from starts that the learned potential OrbMol-v2 proposed. It was relaxed in ωB97X-D3(BJ), in PySCF.", "cross_section": "The binary-encounter-Bethe (BEB) model of Kim and Rudd (Phys. Rev. A 50, 3954), a formula with no fitted constant, on the binding and kinetic energies of Hartree–Fock orbitals from PySCF 2.15.1. Those are in def2-TZVP. The level with the largest share (94%) of the orbital that ωB97X-D3(BJ)'s ion lacks is moved to ωB97M-V's vertical ionisation energy, as is any that lies above that, and the others keep Hartree–Fock's energies, which are often too deep. The rates depend strongly on those levels, so they're rougher than the peak. It's the total over all the ions that a collision gives, but leaves out excitation followed by autoionisation. Orbitals of like energies are listed together. Atoms beyond Ne have that basis uncontracted, and SBKJC core potentials, after Huo and Kim (Chem. Phys. Lett. 319, 576). Ionisation from those cores is left out.", "on_G₀W₀'s_levels": "The same sum, on ωB97X-D3(BJ)'s orbitals in that basis, with their binding energies from PySCF's G₀W₀ (density-fitted, by analytic continuation), and with no level moved. Each estimates a band of the photoelectron spectrum, without spin–orbit coupling, though beyond about 20 eV a real band often breaks up into satellites. Levels that DFT puts deeper than 40 eV only keep DFT's energies, and are marked so. A level's make-up is Löwdin's, in the free atoms' orbitals.", "dipole_and_polarisability": "ωB97M-V without its VV10 term, in PySCF, with all electrons in x2c-TZVPPall and diffuse functions. The polarisability is the electronic part alone, from the dipole in small static fields."}, "checks_against_measurements": ["On 1 measured peak cross section of a transition metal's compound, BEB on Hartree–Fock's levels is off by 0.30 Å² (2.0%), but that is too few to judge. BEB on G₀W₀'s levels is off by 9.7%.", "The rates, and the cross sections away from the peak, aren't checked.", "On 23 measured first photoelectron bands of transition metals' compounds (mostly closed shells), G₀W₀ is off by a mean of 0.25 eV (2.6%) and at most 0.7 eV, which passes the limit of 5% that was set beforehand. Their deeper levels aren't checked.", "On 16 measured polarisabilities (of hydrides, halides, three metallocenes and OsO4), ωB97M-V is off by a mean of 0.31 Å³ (3.6%), which passes the limit of 6% that was set beforehand, as do its trends. It had no case like this one, so this counts as unchecked."], "vertical_ionisation_energy_eV": {"ωB97M-V": 9.5, "PBE0-D3(BJ)": 9.44, "r²SCAN-D4": 9.45, "B2GP-PLYP-D3(BJ)": 9.48, "CCSD(T)": 9.54}, "Hartree–Fock_orbitals_[binding_eV,kinetic_eV,electrons]": [[10.0, 26.4, 4, "moved to the ionisation energy"], [10.3, 33.9, 2], [12.1, 37.1, 2], [14.7, 88.8, 8], [15.5, 66.6, 2], [15.8, 35.0, 2], [18.0, 36.2, 2], [19.5, 26.7, 2], [23.6, 34.4, 2], [26.5, 15.2, 2], [30.3, 40.1, 2], [75.2, 75.7, 6], [117.0, 50.6, 2], [307.6, 435.9, 4]], "BEB_cross_section_Å²": {"10 eV": 0.166, "12 eV": 1.05, "15 eV": 2.56, "20 eV": 5.33, "30 eV": 9.31, "50 eV": 12.6, "70 eV": 13.4, "100 eV": 13.1, "200 eV": 10.6, "500 eV": 6.35, "1000 eV": 3.89}, "its_peak": {"eV": 74, "Å²": 13.4}, "BEB_rate_coefficient_for_Maxwellian_electrons_m³_per_s": {"kT = 2 eV": {"value": 4.9e-16, "with_the_methods'_highest_and_lowest_ionisation_energies": [4.8e-16, 5e-16]}, "kT = 3 eV": {"value": 3.5e-15, "with_the_methods'_highest_and_lowest_ionisation_energies": [3.5e-15, 3.6e-15]}, "kT = 5 eV": {"value": 2e-14, "with_the_methods'_highest_and_lowest_ionisation_energies": [2e-14, 2.1e-14]}, "kT = 10 eV": {"value": 9.7e-14, "with_the_methods'_highest_and_lowest_ionisation_energies": [9.7e-14, 9.8e-14]}}, "on_G₀W₀'s_levels": {"G₀W₀_levels_[binding_eV,kinetic_eV,electrons,make-up]": [[9.6, 28.7, 4, "92% Cl 3p"], [10.0, 38.0, 2, "63% Cl 3p"], [11.7, 46.4, 2, "54% C 2p, 27% Ag 4d"], [12.7, 89.1, 6, "95% Ag 4d"], [12.9, 82.5, 2, "89% Ag 4d"], [14.0, 54.2, 2, "43% Ag 4d, 42% C 2p"], [14.8, 31.4, 2, "49% C 2p, 44% H 1s"], [16.6, 36.2, 2, "64% C 2p, 24% H 1s"], [18.0, 26.6, 2, "66% C 2p, 27% H 1s"], [21.3, 35.3, 2, "35% C 2s, 35% H 1s"], [22.6, 15.5, 2, "93% Cl 3s"], [26.4, 40.8, 2, "64% C 2s, 20% H 1s"], [65.9, 76.2, 6, "100% Ag 4p", "DFT's"], [103.7, 51.5, 2, "99% Ag 4s", "DFT's"], [281.5, 435.4, 4, "99% C 1s", "DFT's"]], "BEB_cross_section_Å²": {"10 eV": 0.128, "12 eV": 1.04, "15 eV": 2.86, "20 eV": 6.02, "30 eV": 10.5, "50 eV": 14.1, "70 eV": 14.8, "100 eV": 14.5, "200 eV": 11.7, "500 eV": 6.99, "1000 eV": 4.27}, "its_peak": {"eV": 74, "Å²": 14.8}, "BEB_rate_coefficient_for_Maxwellian_electrons_m³_per_s": {"kT = 2 eV": 5.1e-16, "kT = 3 eV": 3.8e-15, "kT = 5 eV": 2.3e-14, "kT = 10 eV": 1.1e-13}, "agreement": "Its first level, at 9.57 eV, is within 1% of ωB97M-V's vertical ionisation energy without its spin–orbit shift. Its peak is 11% above that on Hartree–Fock's levels, and its rate at kT = 3 eV is 8% above theirs."}, "in_ωB97M-V": {"dipole_moment_D": 7.59, "mean_polarisability_Å³": 10.2}, "atoms_in_ωB97X-D3(BJ)_Å": "Ag 0.000 0.000 0.000; Cl -0.829 -1.459 1.548; C 0.461 1.900 -1.166; C 1.098 0.880 -1.789; H -0.523 2.227 -1.484; H 0.969 2.515 -0.430; H 2.136 0.649 -1.573; H 0.643 0.359 -2.625", "run_times": ["ωB97X-D3(BJ) relaxations of a neutral species, with its vibrations, and its single points in four functionals and with spin–orbit coupling, and its ions at that structure, its Hartree–Fock orbitals and its dipole in small fields, in PySCF (8 atoms): 762 s on 4 vCPUs (AMD EPYC).", "ωB97X-D3(BJ) single points of a neutral and its cation, with the neutral's Hartree–Fock orbitals and G0W0 levels, in PySCF (8 atoms): 56 s on 4 vCPUs (AMD EPYC)."]}